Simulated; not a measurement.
{"formula": "Li3SmBi2", "space_group": "P-3m1", "property": "Seebeck coefficient against doping and temperature", "of": {"carriers": "holes"}, "method": {"name": "Boltzmann equation at a constant relaxation time, on r²SCAN's bands with spin–orbit coupling", "program": "VASP 6.6.1 and BoltzTraP2 26.3.1", "known_error": "In our tests on six undoped semimetals at 300 K, it had the wrong sign in four, and missed the measured coefficients by 9 to 177 μV/K. In later tests with our DFT code on ScAs and WSi₂, whose bands overlap by over 1 eV, it had the right signs, and missed their small coefficients by up to 7 μV/K. Our only test on a doped crystal whose bands overlap by over 0.1 eV in r²SCAN was Cu₃SbSe₄, which is really a semiconductor, and there it missed measured coefficients by up to 340 μV/K."}, "notes": ["The bands are VASP's, with its own PAW files, since our DFT code can't give spin–orbit coupling with the PAW files that we made to hold 4f in the core. So their gap without the coupling can differ from the ground state's.", "BoltzTraP2 interpolated the bands from 732 k-points that symmetry leaves distinct, and misses further points near the edges by about 1 meV.", "Each mass is that of one parabolic band with as many holes and the same conductivity or Seebeck coefficient. Those are of the holes alone, and count the undoped crystal's own among them.", "The values without an axis are for grains of all orientations side by side.", "While one sign of carrier conducts, the coefficient depends on how the relaxation time changes with energy, and not on its length. The second set of values has scattering in proportion to the density of states, which in doped crystals missed measurements by more, nearly always falling short, and sometimes had the wrong sign. Among undoped semimetals it had the measured sign in CoSi, NbP, NbAs, TaAs and ScAs, but on r²SCAN's bands not in Fe₂VAl.", "Doping only moves the Fermi level in the static crystal's bands, which is crude at 10²¹ per cm³. Phonon drag and polarons are left out, and whether the crystal can be so doped or so heated isn't calculated.", "The remaining notes are on the crystal's structure and ground state.", "Sm is calculated as trivalent, with its 4f electrons held in the core, so their moment and levels are left out. Its PAW file is pslibrary's, regenerated with an added f projector that was set by agreement with VASP.", "The ground state's values with spin–orbit coupling are our DFT code's without it, plus the changes that VASP finds in r²SCAN, since our DFT code can't add it with our PAW files that hold 4f electrons in the core."], "caution": "Some of these results are doubtful; see the notes after them.", "structure": {"cell": {"a": 4.663, "c": 7.409}, "sites": [["Li", "1a", 0, 0, 0], ["Li", "2d", "1/3", "2/3", 0.1469], ["Sm", "1b", 0, 0, 0.5], ["Bi", "2d", "1/3", "2/3", 0.7508]], "relaxed_in": "r²SCAN", "starting_structure": "a measured one from the Crystallography Open Database"}, "values": {"net_doping_per_cm3": [1e+18, 1e+19, 1e+20, 1e+21], "seebeck_coefficient_microvolt_per_K": {"300 K": [-14, -13, -8, 16], "600 K": [-22, -21, -10, 31], "900 K": [-23, -22, -10, 46]}, "seebeck_coefficient_with_scattering_by_density_of_states_microvolt_per_K": {"300 K": [23, 23, 30, 2], "600 K": [49, 50, 52, 2], "900 K": [56, 56, 55, 5]}, "seebeck_coefficient_by_axis_microvolt_per_K": {"a": {"300 K": [-21, -21, -14, 17], "600 K": [-37, -36, -23, 34], "900 K": [-44, -43, -27, 49]}, "c": {"300 K": [3, 3, 3, 13], "600 K": [12, 13, 15, 27], "900 K": [27, 27, 29, 41]}}, "conductivity_over_relaxation_time_1e18_per_ohm_m_s": {"300 K": [36, 36, 35, 77], "600 K": [39, 39, 38, 77], "900 K": [43, 43, 43, 76]}, "conductivity_over_relaxation_time_by_axis_1e18_per_ohm_m_s": {"a": {"300 K": [37, 36, 34, 80], "600 K": [40, 40, 38, 79], "900 K": [46, 46, 44, 78]}, "c": {"300 K": [36, 36, 36, 72], "600 K": [37, 37, 38, 72], "900 K": [38, 39, 40, 72]}}, "undoped_seebeck_coefficient_microvolt_per_K": {"300 K": -14, "600 K": -22, "900 K": -23}, "undoped_seebeck_coefficient_with_scattering_by_density_of_states_microvolt_per_K": {"300 K": 23, "600 K": 49, "900 K": 56}, "undoped_seebeck_coefficient_by_axis_microvolt_per_K": {"a": {"300 K": -22, "600 K": -38, "900 K": -44}, "c": {"300 K": 3, "600 K": 12, "900 K": 27}}, "undoped_conductivity_over_relaxation_time_1e18_per_ohm_m_s": {"300 K": 36, "600 K": 39, "900 K": 43}, "undoped_conductivity_over_relaxation_time_by_axis_1e18_per_ohm_m_s": {"a": {"300 K": 37, "600 K": 40, "900 K": 46}, "c": {"300 K": 36, "600 K": 37, "900 K": 38}}, "undoped_carriers_of_each_sign_per_cm3": {"300 K": 1.9e+20, "600 K": 2.1e+20, "900 K": 2.6e+20}, "fermi_level_below_the_valence_band_top_eV": {"300 K": [0.45, 0.45, 0.48, 0.88], "600 K": [0.47, 0.47, 0.5, 0.87], "900 K": [0.49, 0.49, 0.52, 0.86]}, "conductivity_mass_in_electron_masses": {"300 K": [0.24, 0.24, 0.25, 0.36], "600 K": [0.25, 0.25, 0.26, 0.37], "900 K": [0.27, 0.27, 0.28, 0.37]}, "seebeck_mass_in_electron_masses": {"300 K": [0.34, 0.34, 0.35, 0.52], "600 K": [0.35, 0.35, 0.36, 0.53], "900 K": [0.38, 0.38, 0.39, 0.54]}, "highest_power_factor_over_relaxation_time_1e10_W_per_m_K2_s": {"300 K": 2.1, "600 K": 7.6, "900 K": 16}, "doping_at_that_power_factor_per_cm3": {"300 K": 7e+20, "600 K": 9e+20, "900 K": 1e+21}, "seebeck_coefficient_at_that_power_factor_microvolt_per_K": {"300 K": 19, "600 K": 33, "900 K": 46}, "overlap_of_these_bands_eV": 0.58}, "ground_state": {"method": "r²SCAN", "program": "our DFT code", "energy_above_hull_meV_per_atom": 0, "magnetic_order_without_4f_moments": "none"}, "notes_on_the_results": {"notes": ["The undoped crystal's own electrons and holes change the coefficient by 10 μV/K or more up to 10²⁰ per cm³ at 300 K, up to 10²⁰ at 600 K and up to 10²⁰ at 900 K, and the second set's often at heavier doping and lower temperature too. Those values, of which some even have their sign reversed, hang on the overlap, and on giving electrons and holes the same relaxation time. r²SCAN can close a real gap. In our DFT code and without spin–orbit coupling, HSE06 gives these bands no gap.", "The bands have an overlap of 0.58 eV, against an overlap of 0.08 eV without spin–orbit coupling. A narrow gap or an overlap can change much with the method, and these results with it. The 4f electrons of Sm are held in the core. That leaves out their moments, which would scatter the carriers, and their levels, which may lie in the gap and trap them.", "Within 0.3 eV of their top, the valence bands have maxima at Γ (one valley) and at Γ (one valley, 0.22 eV lower).", "If the real crystal has a gap, even HSE06 may leave it too narrow or closed, since the structure was relaxed without one, which can move the bonds that set it.", "The undoped values hang on the overlap, and the coefficient above all on the assumption that electrons and holes have the same relaxation time. At 300, 600 and 900 K the two sets disagree even in its sign, so the bands alone don't settle it.", "The highest power factor is sought among the dopings of 10¹⁷ to 10²¹ per cm³ that give the coefficient the carriers' own sign, and leave the Fermi level within 0.5 eV of the overlap. At 900 K it is still rising at one of those limits. At 300, 600 and 900 K its coefficient is under 100 μV/K in size, so the carriers' own conduction of heat would leave a poor thermoelectric.", "The remaining notes are on the crystal's structure and ground state.", "The ground state's bands, in r²SCAN, touch or overlap only slightly, and that functional can close a real gap."]}, "run_times": {"this_property": ["VASP, r²SCAN single point, 3 runs (6 atoms): from 37 s (36 k-points, light settings) to 2.4 min (450 k-points) on 4 vCPUs (AMD EPYC), summing to 4.4 min.", "VASP, r²SCAN single point with band energies (6 atoms, 450 k-points, bands at 486 k-points): 5.5 min on 16 vCPUs (AMD EPYC).", "VASP, r²SCAN+SOC single point with band energies, 4 runs (6 atoms, 450 k-points): from 11 min (bands at 40 k-points) to 92 min (bands at 255 k-points) on 16 vCPUs (AMD EPYC), summing to 3.2 h.", "BoltzTraP2, band interpolation and Boltzmann transport (6 atoms, 5 bands, 732 irreducible k-points): 37 s on 4 vCPUs (AMD EPYC).", "BoltzTraP2, band interpolation and search for valleys (6 atoms, 5 bands, 732 irreducible k-points): 34 s on 4 vCPUs (AMD EPYC).", "Together these used 54 vCPU-hours."]}}